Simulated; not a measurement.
{"material": "amorphous SiO₂/largely crystalline HfO₂ with an oxide layer of 50% Ra and 50% Zr, at 10.9×10¹⁴ cations/cm²", "family": "thinner and thicker dipole layers between amorphous silica and largely crystalline hafnia", "design": {"dopant": "Ra", "codopant": "Zr", "share": 50, "cations": 12}, "added_cations_1e14_per_cm2": {"Ra": 5.44, "Zr": 5.44}, "method": "Learned potentials made this structure. NEP89 quenched the two films, and PET-MAD relaxed them, and then, with every mass set to 25 u, melted the middle of the stack at 5000 K, held it at 3200 K for 4.5 ps, cooled it to 1400 K in 9 ps and then to 100 K, and relaxed it. r²SCAN at 500 eV (PAW, Γ point, dipole correction) then relaxed it for up to 12 steps, towards 0.12 eV/Å. Atoms tagged 0 stayed where the potentials put them, and those tagged 2 moved as one body. The undoped stacks' and crystalline oxides' values were calculated beforehand in the DFT code, with the same PAW files. A threshold shift is the vacuum step of a blank, which is the same stack with a layer of HfO₂, less this stack's. The blank's layer has as many cations as this one. What HSE06 adds to the blank is taken from a blank with eight. No cell was tested for whether bonds still join the silica to the hafnia.", "check_against_measurements": "At this dose the method failed its check. With La, Al and Y, mean shifts from the blank were 0.37 V off, where predicting no shift gives 0.29, though the three came out in the measured order. From the stack with no layer, which wasn't the check's zero, they were 0.20 V off. The measured values were interpolated or scaled from other doses, and the other elements and quantities are unchecked at this one. No measured shift was compared for Ra. No measured shift was compared for Zr.", "limits": "There is no silicon channel, gate metal or fixed charge, and the layer was put at the interface by hand. The potentials have no explicit long-range electrostatics. PET-MAD's energies favour large dipoles more than r²SCAN's do, so it probably exaggerates differences between layers. The slab's free faces can set its gap. The melt's height is fixed by an assumed volume for each oxide, which the added thickness mostly repeats.", "note": "This is one small glass. Its step scatters from glass to glass by 0.6 to 1.2 V, depending on the layer, so only the mean of many is a prediction. A state's shares are as the DFT code divides it among the atoms, and another division would give other shares.", "zero_of_the_shifts": "The blank only adds HfO₂ to HfO₂, which should shift nothing, yet its vacuum step lies 0.41 ± 0.05 V from that of the stack with no layer, for an unknown cause. So the zero of these shifts is unsure by about that much, and those from the blank were mostly more negative than the measured ones.", "threshold_shift_of_all_cells_V": {"mean": -0.946, "standard_error": 0.072, "cells": 127, "mean_from_the_stack_with_no_layer": -0.534}, "r2SCAN": {"vacuum_step_hafnia_less_silica_eV": -0.974, "slab_gap_eV": 3.987, "highest_filled_state_shares": {"O": 0.94, "Si": 0.01, "Hf": 0.01, "Ra": 0.01, "Zr": 0.03}, "lowest_empty_state_shares": {"O": 0.41, "Si": 0.0, "Hf": 0.57, "Ra": 0.01, "Zr": 0.0}, "threshold_shift_V": -0.964, "largest_force_left_eV_per_angstrom": 0.331, "dopants": {"Ra": {"effective_coordination_number": 7.2, "oxygen_bond_angstrom": 2.866, "share_of_its_oxygens_on_Si": 0.3, "share_of_its_oxygens_on_Hf": 0.75}, "Zr": {"effective_coordination_number": 5.08, "oxygen_bond_angstrom": 2.078, "share_of_its_oxygens_on_Si": 0.44, "share_of_its_oxygens_on_Hf": 0.56}}, "Si_O_Si_bridges": 41, "oxygens_on_one_Si": 14, "O_O_bonds": 0}, "structure_from_the_learned_potentials": {"cell_angstrom": [10.5, 10.5, 31.0], "elements": "O O Si O O O O Si O O O Si O O O Si O Si Si O O O O O O O Si O Si Si O O O Si O O Si O Si O Si O O O O Si O O Si O Si O O O O Si O O Si O O Si Si O O Si Si O Si Si O O O Hf O Hf O Hf Hf Hf Hf Hf O O O O O Hf O O O O O O O Hf O Hf O Hf O Hf O O Hf O Hf O Hf O O O Hf O O O O Hf O O O O O Hf O Hf Hf O O O Hf O Hf O O O O Hf O Hf O O O O Ra Zr Ra O O O Ra O Zr Zr Zr O O O O Zr Ra O O Ra O Ra O O O O O Zr O O", "tags": "011101100111100111110100110110010101000001100110000011000111101100001101111222121222221211121211222122211122121111222122121211211211111122222121111111111111111111111111111111", "positions_angstrom": [[8.967, 6.445, 8.172], [2.459, 7.878, 14.173], [8.864, 6.68, 14.364], [4.95, 6.846, 9.688], [9.405, 0.626, 8.058], [5.353, 3.354, 13.502], [5.415, 5.169, 11.666], [9.169, 3.607, 6.303], [5.308, 5.463, 5.344], [5.69, 9.309, 17.323], [5.932, 9.556, 13.994], [4.706, 6.588, 11.265], [0.498, 0.388, 10.324], [7.286, 8.563, 7.936], [1.901, 3.538, 7.585], [8.842, 3.087, 10.986], [5.114, 2.539, 10.96], [2.051, 4.344, 9.015], [9.539, 0.29, 9.588], [2.7, 9.485, 9.633], [4.008, 9.13, 7.425], [3.646, 4.689, 9.128], [6.119, 5.39, 7.777], [0.86, 5.498, 8.845], [1.802, 3.149, 13.337], [2.779, 10.242, 16.589], [3.455, 10.267, 8.42], [7.754, 9.01, 12.105], [1.924, 10.27, 10.824], [6.698, 5.622, 6.225], [3.082, 10.198, 5.263], [8.735, 1.56, 10.296], [2.336, 0.606, 7.596], [5.847, 3.6, 12.004], [7.866, 4.524, 5.878], [9.298, 5.208, 14.9], [9.377, 0.523, 6.431], [7.292, 7.122, 5.869], [1.704, 3.716, 5.982], [3.676, 7.601, 5.129], [1.979, 0.696, 6.001], [5.43, 7.811, 12.088], [1.934, 5.426, 15.467], [3.804, 6.419, 7.309], [4.608, 0.813, 8.943], [4.034, 6.889, 18.044], [3.154, 6.6, 11.7], [8.884, 2.026, 5.979], [8.414, 7.812, 8.846], [9.402, 3.874, 7.888], [4.685, 5.792, 8.5], [0.396, 0.261, 5.854], [1.729, 3.679, 10.494], [3.072, 0.9, 11.213], [2.661, 4.949, 5.419], [9.754, 5.168, 8.793], [0.123, 4.007, 5.621], [7.439, 3.385, 11.726], [6.122, 9.248, 12.405], [9.995, 7.861, 11.603], [7.79, 7.153, 10.227], [7.172, 8.71, 6.302], [8.416, 7.512, 11.659], [5.515, 10.439, 11.457], [8.358, 9.813, 5.933], [4.127, 9.036, 5.808], [3.829, 6.07, 5.726], [2.122, 2.226, 5.426], [1.072, 3.763, 12.003], [4.626, 1.053, 10.613], [5.762, 9.239, 5.636], [9.194, 9.157, 9.491], [3.956, 4.236, 22.142], [9.519, 0.735, 15.368], [10.273, 7.529, 14.054], [3.939, 9.416, 24.336], [0.437, 5.535, 25.816], [2.186, 1.58, 25.44], [4.079, 3.482, 18.333], [7.434, 4.172, 24.346], [8.265, 6.534, 21.761], [2.187, 6.832, 25.444], [9.177, 5.583, 23.864], [7.439, 7.98, 25.871], [9.174, 0.332, 23.853], [0.436, 7.978, 25.867], [3.909, 9.447, 22.185], [0.436, 4.169, 24.342], [0.688, 7.2, 19.03], [0.929, 1.594, 21.254], [5.996, 2.037, 21.153], [5.689, 8.302, 24.055], [9.236, 0.902, 13.354], [2.186, 5.582, 23.861], [9.596, 10.3, 19.62], [9.201, 10.167, 21.61], [7.434, 2.727, 25.869], [7.436, 9.418, 24.336], [9.183, 3.056, 24.052], [9.353, 3.338, 21.294], [9.186, 8.302, 24.052], [0.435, 9.417, 24.338], [7.431, 0.285, 25.81], [2.573, 3.387, 19.707], [9.982, 8.726, 18.417], [0.606, 4.075, 22.182], [9.182, 1.582, 25.438], [5.685, 3.056, 24.055], [6.296, 8.067, 19.133], [5.688, 5.584, 23.863], [5.819, 9.87, 19.941], [3.59, 1.462, 21.771], [5.754, 3.919, 21.306], [5.589, 6.568, 17.729], [3.938, 0.282, 25.809], [2.188, 3.053, 24.05], [0.437, 2.726, 25.862], [2.323, 3.026, 21.625], [5.684, 0.333, 23.851], [3.937, 7.977, 25.867], [7.562, 4.278, 22.14], [2.187, 8.303, 24.052], [9.166, 8.085, 21.058], [5.688, 6.831, 25.449], [9.192, 3.121, 19.357], [2.205, 10.499, 21.564], [5.684, 1.578, 25.439], [0.561, 9.459, 22.223], [6.686, 6.663, 20.549], [0.428, 0.285, 25.809], [5.494, 0.202, 21.771], [4.161, 7.986, 19.238], [1.385, 6.088, 17.376], [8.777, 9.368, 14.727], [0.24, 4.541, 17.236], [7.296, 9.672, 22.224], [7.433, 5.536, 25.826], [9.185, 6.833, 25.448], [3.933, 2.725, 25.869], [3.937, 4.169, 24.343], [2.184, 0.33, 23.856], [10.372, 10.163, 17.01], [3.936, 5.535, 25.818], [2.387, 10.092, 19.624], [4.582, 5.666, 14.774], [1.562, 8.851, 15.666], [8.298, 5.248, 17.894], [9.374, 5.433, 20.699], [0.278, 7.63, 16.661], [5.745, 4.029, 19.317], [1.478, 6.796, 21.405], [3.076, 7.538, 16.902], [3.886, 10.038, 18.225], [0.544, 4.196, 14.887], [1.435, 7.218, 12.607], [9.184, 4.511, 10.182], [0.799, 5.267, 12.622], [8.111, 6.51, 12.888], [3.199, 5.54, 18.416], [7.036, 9.2, 15.686], [3.679, 1.551, 14.482], [0.096, 2.397, 15.672], [7.671, 0.611, 16.219], [7.307, 1.3, 18.748], [10.124, 3.023, 11.975], [0.803, 1.89, 18.312], [8.586, 1.544, 21.453], [3.969, 3.532, 16.42], [8.092, 8.163, 18.162], [7.648, 7.188, 15.365], [4.392, 1.471, 18.347], [9.921, 9.641, 13.012], [0.762, 10.251, 14.47], [1.516, 9.331, 12.061]]}, "structure_after_r2SCAN": {"cell_angstrom": [10.5, 10.5, 31.0], "elements": "O O Si O O O O Si O O O Si O O O Si O Si Si O O O O O O O Si O Si Si O O O Si O O Si O Si O Si O O O O Si O O Si O Si O O O O Si O O Si O O Si Si O O Si Si O Si Si O O O Hf O Hf O Hf Hf Hf Hf Hf O O O O O Hf O O O O O O O Hf O Hf O Hf O Hf O O Hf O Hf O Hf O O O Hf O O O O Hf O O O O O Hf O Hf Hf O O O Hf O Hf O O O O Hf O Hf O O O O Ra Zr Ra O O O Ra O Zr Zr Zr O O O O Zr Ra O O Ra O Ra O O O O O Zr O O", "tags": "011101100111100111110100110110010101000001100110000011000111101100001101111222121222221211121211222122211122121111222122121211211211111122222121111111111111111111111111111111", "positions_angstrom": [[8.967, 6.445, 8.172], [2.528, 7.807, 14.123], [8.943, 6.483, 14.23], [4.943, 6.862, 9.668], [9.405, 0.626, 8.058], [5.477, 3.386, 13.472], [5.518, 5.099, 11.522], [9.169, 3.607, 6.303], [5.308, 5.463, 5.344], [5.88, 9.314, 17.277], [6.06, 9.467, 14.012], [4.775, 6.521, 11.244], [0.548, 0.345, 10.304], [7.286, 8.563, 7.936], [1.901, 3.538, 7.585], [8.91, 3.05, 10.978], [5.178, 2.447, 10.986], [2.053, 4.337, 9.016], [9.581, 0.273, 9.582], [2.71, 9.442, 9.59], [4.008, 9.13, 7.425], [3.649, 4.685, 9.108], [6.119, 5.39, 7.777], [0.86, 5.498, 8.845], [1.908, 3.079, 13.293], [3.02, 10.261, 16.446], [3.455, 10.267, 8.42], [7.811, 8.878, 12.094], [1.963, 10.199, 10.81], [6.698, 5.622, 6.225], [3.082, 10.198, 5.263], [8.783, 1.542, 10.269], [2.336, 0.606, 7.596], [5.929, 3.561, 11.966], [7.866, 4.524, 5.878], [9.385, 5.033, 14.814], [9.377, 0.523, 6.431], [7.292, 7.122, 5.869], [1.704, 3.716, 5.982], [3.676, 7.601, 5.129], [1.979, 0.696, 6.001], [5.488, 7.713, 12.113], [2.142, 5.407, 15.431], [3.804, 6.419, 7.309], [4.608, 0.813, 8.943], [4.347, 6.915, 17.941], [3.241, 6.462, 11.715], [8.884, 2.026, 5.979], [8.414, 7.812, 8.846], [9.402, 3.874, 7.888], [4.685, 5.792, 8.5], [0.396, 0.261, 5.854], [1.757, 3.616, 10.454], [3.128, 0.798, 11.232], [2.661, 4.949, 5.419], [9.754, 5.168, 8.793], [0.123, 4.007, 5.621], [7.509, 3.321, 11.707], [6.192, 9.152, 12.433], [10.032, 7.722, 11.502], [7.757, 7.128, 10.182], [7.172, 8.71, 6.302], [8.457, 7.388, 11.601], [5.574, 10.329, 11.442], [8.358, 9.813, 5.933], [4.127, 9.036, 5.808], [3.829, 6.07, 5.726], [2.122, 2.226, 5.426], [1.145, 3.683, 11.995], [4.684, 0.969, 10.63], [5.762, 9.239, 5.636], [9.214, 9.143, 9.481], [4.095, 4.366, 21.818], [9.709, 0.639, 15.226], [10.325, 7.344, 13.946], [4.075, 9.482, 24.061], [0.574, 5.6, 25.541], [2.322, 1.645, 25.165], [4.236, 3.443, 18.156], [7.571, 4.238, 24.071], [8.421, 6.486, 21.459], [2.324, 6.897, 25.169], [9.313, 5.648, 23.59], [7.575, 8.045, 25.596], [9.311, 0.397, 23.578], [0.573, 8.043, 25.592], [4.031, 9.523, 21.941], [0.573, 4.234, 24.067], [0.936, 7.218, 19.013], [1.037, 1.671, 21.026], [6.096, 2.233, 20.975], [5.826, 8.367, 23.781], [9.335, 0.766, 13.219], [2.322, 5.647, 23.586], [9.819, 10.306, 19.368], [9.265, 10.214, 21.296], [7.571, 2.792, 25.594], [7.573, 9.484, 24.062], [9.32, 3.121, 23.778], [9.538, 3.357, 20.998], [9.322, 8.367, 23.778], [0.572, 9.482, 24.063], [7.568, 0.35, 25.536], [2.646, 3.421, 19.439], [10.144, 8.634, 18.289], [0.75, 4.142, 21.93], [9.319, 1.647, 25.164], [5.821, 3.121, 23.78], [6.663, 8.104, 19.096], [5.824, 5.649, 23.588], [6.047, 9.928, 19.784], [3.688, 1.529, 21.514], [5.942, 4.163, 20.982], [5.886, 6.638, 17.576], [4.074, 0.348, 25.534], [2.325, 3.118, 23.775], [0.573, 2.791, 25.587], [2.45, 3.121, 21.345], [5.82, 0.398, 23.576], [4.074, 8.042, 25.592], [7.746, 4.334, 21.89], [2.323, 8.368, 23.777], [8.716, 8.194, 20.407], [5.825, 6.896, 25.174], [9.354, 3.147, 19.113], [2.279, 10.569, 21.334], [5.821, 1.643, 25.164], [0.618, 9.461, 21.933], [6.685, 6.414, 20.428], [0.565, 0.35, 25.534], [5.611, 0.372, 21.512], [4.48, 7.954, 19.194], [1.616, 6.053, 17.359], [8.953, 9.24, 14.661], [0.462, 4.525, 17.096], [7.4, 9.779, 22.016], [7.57, 5.601, 25.552], [9.322, 6.898, 25.174], [4.07, 2.79, 25.594], [4.073, 4.234, 24.068], [2.32, 0.395, 23.582], [10.658, 10.01, 16.829], [4.073, 5.6, 25.543], [2.548, 10.024, 19.463], [4.677, 5.723, 14.635], [1.732, 8.871, 15.65], [8.398, 5.216, 17.554], [9.499, 5.469, 20.369], [0.491, 7.516, 16.586], [5.963, 4.011, 18.991], [2.522, 6.96, 21.117], [3.309, 7.582, 16.876], [4.102, 10.004, 18.1], [0.714, 4.164, 14.913], [1.515, 7.117, 12.592], [9.216, 4.494, 10.182], [0.871, 5.184, 12.58], [8.182, 6.306, 12.759], [3.502, 5.573, 18.35], [7.277, 9.053, 15.718], [3.844, 1.525, 14.357], [0.202, 2.328, 15.574], [7.917, 0.491, 16.139], [7.395, 1.438, 18.521], [10.198, 2.953, 11.939], [0.958, 1.756, 18.153], [8.699, 1.576, 21.177], [4.166, 3.514, 16.272], [8.247, 8.195, 17.758], [7.749, 7.028, 15.208], [4.514, 1.446, 18.267], [9.994, 9.498, 12.922], [0.903, 10.129, 14.318], [1.555, 9.184, 11.964]]}, "run_times": ["melt and quench of 2 cells with the learned potential PET-MAD, 64 runs (174 atoms): 2,303 to 6,166 s each on 4 vCPUs (AMD EPYC, Intel Xeon).", "r²SCAN relaxation, 127 runs (174 atoms): 258 to 2,136 s each on 16 vCPUs (AMD EPYC, Intel Xeon).", "HSE06 single point, 4 runs (174 atoms): 678 to 1,135 s each on 16 vCPUs (AMD EPYC)."]}